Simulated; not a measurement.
{"property": "core-level binding energies and their shifts (XPS)", "surface": "α-cristobalite SiO₂(101) with 4.9 single silanols per nm²", "species": "What this step leaves on the surface.", "step": "Co-reactant's ligand exchange, on α-cristobalite SiO₂(101) with 4.9 single silanols per nm²: first MoOCl₄ binds at O–H and loses Cl as HCl; and in this step H₂O replaces the grafted group's Cl with OH, releasing HCl", "equation": "O–MoOCl₃* + H₂O → O–MoOCl₂(OH)* + HCl", "notation": "A star marks what is bound to the surface. The atoms before a grafted atom count the surface's hydrogens that its ligands have taken, and it may be bonded to more.", "molecules": ["MoOCl₄, tetrachlorooxomolybdenum", "H₂O, water", "HCl, hydrogen chloride"], "structure_from": "r²SCAN+rVV10 in our DFT code relaxed it, after a search with a learned potential. In that functional the step's energy is -0.12 eV, where a negative one is downhill. That doesn't show that the step occurs, and the product may have lower forms.", "series": ["Core levels after a step on α-cristobalite SiO₂(101) with 4.9 single silanols per nm²: first MOCl₄ binds at O–H and loses Cl as HCl; and in this step H₂O replaces the grafted group's Cl with OH, releasing HCl, changing the central atom M", "Core levels after a step on α-cristobalite SiO₂(101) with 4.9 single silanols per nm²: first a precursor of Mo binds at O–H and loses Cl as HCl; and in this step H₂O replaces the grafted group's Cl with OH, releasing HCl, changing the rest of the precursor", "Core levels after a step on α-cristobalite SiO₂(101) with 4.9 single silanols per nm²: first MoOCl₄ binds at O–H and loses Cl as HCl; and in this step HY replaces the grafted group's Cl with Y, releasing HCl, changing the molecule HY"], "slab": "The slab was cut from the bulk crystal, with two sheets of tetrahedra. Its lowest layers are held at the bulk's places, and their cut bonds are capped with H. Its top was annealed with the learned potential PET-MAD-S 1.6, and r²SCAN+rVV10 then chose among several forms. Here its cell has 66 O, 32 Si, 16 H, Mo and 2 Cl in all, on 1.63 nm², which makes 0.61 of the added species per nm².", "definition": "A binding energy is the energy that takes one electron out of that atom's core shell, with the other electrons relaxed and the nuclei held, as in the main line of an X-ray photoelectron spectrum (XPS). It counts from the clean face's vacuum level, with the substrate's own lines held where they are on the clean face, as spectra are aligned in practice. A measured spectrum counts from the sample's Fermi level, and so lies several eV lower, so it's the distances between the lines here, the substrate's included, that compare with one. A shift is this line less the other, so that a positive one is a higher binding energy. Its initial-state part is the change in the depth of the shell's Kohn–Sham level without a hole, and its final-state part is the rest, which is negative where the hole is better screened. Satellites, multiplets and vibrations are left out.", "method": "Plane-wave PAW DFT in VASP 6.6.1, in r²SCAN, HSE06 and PBEsol, all on that one structure, with a cutoff of 450 eV, real-space projectors, Gaussian smearing of 0.05 eV, the Γ point, and the Coulomb kernel cut off across the vacuum. The PAW files are O, Si_GW, H, Mo_sv and Cl_GW. Each energy is the difference of two self-consistent total energies, with and without the hole (ΔSCF). The hole is spherical and has no spin, and the rest of the core is frozen. The runs have no spin. The electron leaves the slab. Our own classical correction turns the thin slab, with a hole in every cell, into a thick solid with one hole. It treats the hole as a charge in a layered dielectric (after Komsa and Pasquarello, Phys. Rev. Lett. 110, 095505, 2013), whose permittivity is the slab's own answer to a field in r²SCAN. With a hole the bands' fillings are held, with few or no empty bands, so VASP's warnings of too few bands and of their order are expected. The energy is minimised until a step gains under 3 meV, or for at most 16 steps (twice, if those still gain over 30), in PBEsol from the ground state's orbitals, and then in each other functional from the last one's. That aims at the state which grows out of the ground state, though where the hole pulls an empty level down, electrons can drift into it. Charges are Bader's, from critic2, and count the hole's own. They're only a rough guide to a shift, since a hole makes its atom's basin swell, and the border between two atoms of one element moves easily. So a species' gain of Bader electrons overstates what the hole draws from the slab, most of all where its atom is bonded to the surface. A bond here is a distance within about 0.4 Å of the sum of two covalent radii.", "scale": "", "known_errors": "Our lab check was on OH, water and small molecules on oxides, half of them on TiO₂. r²SCAN missed 14 measured shifts between two lines of one element in one sample by 0.30 eV on average, or 11% of their mean size (HSE06 by 0.31 eV and PBEsol by 0.29 eV), and by 1.1 at most, and had the right sign in 14 of the 14 of 0.2 eV or more. It missed 4 distances between lines of unlike elements by 0.34 eV on average, or 0.16% (HSE06 by 0.26 eV and PBEsol by 0.53 eV), and by 0.5 at most. That met our own marks. It had no case like this one, with such a species on this sort of substrate, so these values' errors may be larger. A transition metal's own line in a compound is less sure: r²SCAN missed 6 measured shifts of Ti, Cr, Fe and Co between gases by 0.45 eV on average, or 18% (HSE06 by 0.30 eV). The scale of Mo is set in a metallic crystal, and carries over to other materials less well. On such scales r²SCAN's binding energies of gases were off from measurements by -0.1 to +0.1 eV for Sn, -1.2 to -0.3 eV for Ti, -1.1 to -0.3 eV for Cr, +0.3 to +0.4 eV for Fe and +0.2 to +0.9 eV for Co (at most 0.3%), and no other element was tested. A distance between such a line and another element's has that error too, and shifts between like compounds should be surer. On the molecules by which we chose the PAW files, r²SCAN's shifts differed on average from those of all-electron PySCF, whose whole core relaxes, by 0.17 eV for Mo (3%; 4 molecules; 0.04 eV in the final-state part alone), 0.09 eV for Cl (3%; 7 molecules; 0.03 eV in the final-state part alone), 0.03 eV for O (2%; 8 molecules; 0.05 eV in the final-state part alone) and 0.18 eV for Si (7%; 6 molecules; 0.11 eV in the final-state part alone). In tests on a few insulators and semiconductors, a line moved by 0.03 eV on average and 0.16 at most with the holes twice as far apart, at the same coverage (21 holes, in PBEsol); by 0.03 eV on average and 0.10 at most with a thicker slab (9 holes, in PBEsol); by 0.01 eV on average and 0.08 at most with a finer k-mesh (15 holes, in PBEsol); by 0.03 eV on average and 0.13 at most with a cutoff of 600 eV and exact projectors (9 holes, in r²SCAN). Between our thin slabs of one compound, the distance of the substrate's own lines from each other varies by up to about 0.4 eV (0.7 in SrTiO₃). No shift of a surface species from a free molecule was checked against measurements, and such a one also has the error of the face's vacuum level. The lines are for this coverage, and include the field of the species in the other cells. In three PBEsol tests outside metals, a quarter of the coverage moved a line by 0.14 to 0.37 eV, or 14 to 27% of the species' change to the vacuum level. A line also depends on its structure: bonds 0.02 Å shorter moved one molecule's Hf 4f by 0.22 eV.", "substrate": {"about": "Its own lines are of a hole on one atom near the clean slab's middle, which is only 4 Å under its outermost atoms, moved by their initial-state shifts to the mean of that element's atoms there.", "binding_energy_eV": {"Si 2p3/2": {"r²SCAN": 108.64, "HSE06": 108.69, "PBEsol": 108.4}, "O 1s": {"r²SCAN": 537.97, "HSE06": 537.95, "PBEsol": 537.94}}, "electronic_permittivity_in_the_slab's_middle_in_r²SCAN": 2.2, "change_of_the_vacuum_level_from_the_clean_face's_in_r²SCAN_eV": 0.42}, "lines": [{"line": "Mo 3d5/2", "atom": "Mo1", "which_is": "Mo in Cl2HMoO2, bonded to 2 O and 2 Cl, and to O of the surface", "atoms_like_it_with_itself": 1, "bond_lengths_ang": {"O": [1.65, 1.83], "Cl": [2.36, 2.38], "surface O": [1.88]}, "height_over_the_clean_face's_outermost_heavy_atom_ang": 1.6, "doubt": "Its energy was slow to settle, probably as electrons drifted into a level that the hole pulls down. So every functional's value may include some or all of that transfer, and a measured line may be split, or lie higher. The functionals differ by over 1 eV, which is far more than usual.", "binding_energy_eV": {"r²SCAN": 239.08, "HSE06": 239.9, "PBEsol": 238.52}, "shifts": [{"from": "free MoOCl4's Mo bonded to O and 4 Cl", "eV": {"r²SCAN": -0.99, "HSE06": -0.89, "PBEsol": -1.02}, "initial-state_part_in_r²SCAN_eV": -0.48, "final-state_part_in_r²SCAN_eV": -0.51}], "in_r²SCAN": {"bader_charge_without_and_with_the_hole_e": [2.64, 2.32], "species'_gain_of_bader_electrons_with_the_hole": 0.37, "correction_for_the_hole's_images_already_included_eV": 2.2}}, {"line": "Cl 2p3/2", "atom": "Cl2", "which_is": "Cl in Cl2HMoO2, bonded to Mo", "atoms_like_it_with_itself": 2, "bond_lengths_ang": {"Mo": [2.38]}, "hydrogen_bonds": ["accepted from O, 2.37 Å from the H"], "height_over_the_clean_face's_outermost_heavy_atom_ang": 2.7, "binding_energy_eV": {"r²SCAN": 204.41, "HSE06": 204.49, "PBEsol": 204.44}, "shifts": [{"from": "free MoOCl4's Cl bonded to Mo", "eV": {"r²SCAN": -1.38, "HSE06": -1.35, "PBEsol": -1.37}, "initial-state_part_in_r²SCAN_eV": -1.06, "final-state_part_in_r²SCAN_eV": -0.32}], "in_r²SCAN": {"bader_charge_without_and_with_the_hole_e": [-0.54, 0.09], "species'_gain_of_bader_electrons_with_the_hole": 0.21, "range_of_the_like_atoms'_initial-state_shifts_from_this_one_eV": [0.0, 0.29], "correction_for_the_hole's_images_already_included_eV": 2.27}}, {"line": "O 1s", "atom": "O3", "which_is": "O in Cl2HMoO2, bonded to H and Mo", "atoms_like_it_with_itself": 1, "bond_lengths_ang": {"H": [0.99], "Mo": [1.83]}, "hydrogen_bonds": ["donated to O, 1.67 Å from the H"], "height_over_the_clean_face's_outermost_heavy_atom_ang": 1.2, "binding_energy_eV": {"r²SCAN": 537.49, "HSE06": 537.53, "PBEsol": 537.48}, "shifts": [{"from": "the substrate's own line", "eV": {"r²SCAN": -0.48, "HSE06": -0.43, "PBEsol": -0.47}, "initial-state_part_in_r²SCAN_eV": 0.66, "final-state_part_in_r²SCAN_eV": -1.14}, {"from": "free H2O's O bonded to 2 H", "eV": {"r²SCAN": -2.41, "HSE06": -2.37, "PBEsol": -2.42}, "initial-state_part_in_r²SCAN_eV": 1.25, "final-state_part_in_r²SCAN_eV": -3.66}], "in_r²SCAN": {"bader_charge_without_and_with_the_hole_e": [-1.07, -0.73], "species'_gain_of_bader_electrons_with_the_hole": 0.22, "correction_for_the_hole's_images_already_included_eV": 2.19}}, {"line": "O 1s", "atom": "O4", "which_is": "O in Cl2HMoO2, bonded to Mo", "atoms_like_it_with_itself": 1, "bond_lengths_ang": {"Mo": [1.65]}, "height_over_the_clean_face's_outermost_heavy_atom_ang": 2.8, "binding_energy_eV": {"r²SCAN": 537.65, "HSE06": 537.81, "PBEsol": 537.64}, "shifts": [{"from": "the substrate's own line", "eV": {"r²SCAN": -0.32, "HSE06": -0.15, "PBEsol": -0.3}, "initial-state_part_in_r²SCAN_eV": 1.28, "final-state_part_in_r²SCAN_eV": -1.6}, {"from": "free MoOCl4's O bonded to Mo", "eV": {"r²SCAN": -1.47, "HSE06": -1.42, "PBEsol": -1.48}, "initial-state_part_in_r²SCAN_eV": -0.91, "final-state_part_in_r²SCAN_eV": -0.56}], "in_r²SCAN": {"bader_charge_without_and_with_the_hole_e": [-0.68, -0.45], "species'_gain_of_bader_electrons_with_the_hole": 0.26, "correction_for_the_hole's_images_already_included_eV": 2.22}}, {"line": "O 1s", "atom": "O5", "which_is": "surface O bonded to Si, and to Mo of the species", "atoms_like_it_with_itself": 1, "bond_lengths_ang": {"Si": [1.63], "species Mo": [1.88]}, "height_over_the_clean_face's_outermost_heavy_atom_ang": 0.1, "binding_energy_eV": {"r²SCAN": 537.42, "HSE06": 537.42, "PBEsol": 537.44}, "shifts": [{"from": "the substrate's own line", "eV": {"r²SCAN": -0.56, "HSE06": -0.53, "PBEsol": -0.5}, "initial-state_part_in_r²SCAN_eV": 0.42, "final-state_part_in_r²SCAN_eV": -0.98}], "in_r²SCAN": {"bader_charge_without_and_with_the_hole_e": [-1.32, -0.81], "correction_for_the_hole's_images_already_included_eV": 2.13}}], "agreement_of_the_functionals": {"shifts_whose_sign_they_agree_on": 7, "shifts_whose_sign_they_disagree_on": 0, "their_mean_span": "0.08 eV, or 7% of the shifts' mean size"}, "clean_face's_top_atoms'_binding_energies_in_r²SCAN_eV": ["O bonded to H and Si, 0.3 Å deep: 538.52", "O bonded to 2 Si, 1.3 Å deep: 538.13", "O bonded to 2 Si, 1.9 Å deep: 538.04", "O bonded to 2 Si, 2.9 Å deep: 537.98"], "structure": {"about": "In Å, with z along the outward normal. The atoms with lines are numbered, and the rest of the species and the slab's nearest atoms follow.", "cell_ang": [[12.857, 0.0, 0.0], [-2.052, 12.692, 0.0], [0.0, 0.0, 21.0]], "atoms": ["Mo1 0.00 0.00 0.00", "Cl2 0.21 -2.08 1.12", "O3 1.78 -0.22 -0.35", "O4 0.02 1.09 1.24", "O5 -0.35 1.06 -1.51", "Cl -2.28 -0.63 0.02", "H 2.27 -1.01 -0.69", "Si -0.19 1.78 -2.96", "O 3.31 -2.04 -1.51", "H -3.47 0.55 -1.29", "H 3.22 -2.99 -1.45", "H -0.25 -2.76 -1.10", "O 0.01 0.64 -4.10", "O 1.06 2.80 -2.91", "O -1.55 2.58 -3.31", "Si 3.54 -1.38 -3.00", "O 2.23 -0.52 -3.36", "O -0.13 -2.26 -1.92", "O -3.96 0.98 -2.01", "O 4.81 -0.40 -2.92"]}, "run_times": ["the ground state of a slab in VASP, in PBEsol and then r²SCAN and then HSE06, with its answer to a field (117 atoms): 1,997 s on 16 vCPUs (AMD EPYC).", "a core hole of a slab in VASP, in PBEsol and then r²SCAN and then HSE06, 5 runs (117 atoms): 886 to 1,512 s each on 16 vCPUs (AMD EPYC)."]}